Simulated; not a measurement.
{"formula": "NpB2", "space_group": "P6/mmm", "property": "Mössbauer parameters", "of": {"nucleus": "237Np"}, "method": {"name": "r²SCAN", "program": "dft", "known_error": "In our tests its isomer shifts missed 6 measured ones by 6 mm/s on average, of a range of 92."}, "notes": ["The parameters are for atoms at rest. They are calculated with harder PAW data than usual. Velocities are for the γ ray of 59.54 keV. The coupling is eQVzz, for the ground level's tabulated quadrupole moment Q of +3886 mb (Stone, IAEA, INDC(NDS)-0833, 2021).", "The isomer shift is against NpAl₂, from the density at the nucleus by a straight line that is fitted to the measured shifts of 6 sites. So few sites, of which only one is in a metal, make the known error itself unsure. The one of Np(VI) was missed by 16 mm/s when it was left out of the fit. We haven't compared this nucleus's calculated couplings with measured ones.", "Spin–orbit coupling is left out, which can move the gradients at and beside Np. In our tests it moved some heavy elements' by next to nothing, and Bi's in Bi₂Se₃ by over half.", "The gradients are those of the magnetic state, whose order, uneven filling of the orbitals or slight distortion can give a site a gradient or an asymmetry that the structure's symmetry forbids.", "The remaining notes are on the crystal's structure and ground state.", "A partly filled 5f shell has several states in r²SCAN, and a calculation can end in one that is up to 0.1 eV per atom above the lowest, with another gap and another ranking of the magnetic orders. In our tests, r²SCAN's volumes for metals with moments on uranium, plutonium or americium ran from 6% too small to 15% too large.", "The ground state's moments on neptunium are the spins alone, without the orbital moments that spin–orbit coupling brings. The real moments on neptunium, and their order, may be quite different, and in many such metals they vanish.", "DFT can miss strong correlation in the 5f bands of neptunium, so the real states at the Fermi level may be quite different.", "r²SCAN can give a metal moments that are too large, or that the real one lacks, and can choose the wrong order."], "structure": {"cell": {"a": 3.155, "c": 4.028}, "sites": [["Np", "1a", 0, 0, 0], ["B", "2d", "1/3", "2/3", 0.5]], "relaxed_in": "r²SCAN", "starting_structure": "a measured one from the Crystallography Open Database"}, "values": {"sites": {"Np": {"isomer_shift_mm_per_s": -18, "quadrupole_coupling_mm_per_s": null}}}, "ground_state": {"method": "r²SCAN", "program": "dft", "energy_above_hull_meV_per_atom": 0, "magnetic_order": "ferromagnetic"}, "notes_on_the_results": {"notes": ["At Np the calculation gives a quadrupole coupling eQVzz of −104.12 mm/s, from Vzz = −53.2 along c and η = 0, with Vzz in 10²¹ V/m².", "No quadrupole coupling is given as a value, since the f shell may be partly filled, and this calculation can't be relied on for which of its orbitals are filled.", "No hyperfine field is given, since at Np it usually comes mostly from the 5f electrons' orbital moment, which needs spin–orbit coupling."]}, "run_times": {"this_property": ["r²SCAN single point with electric field gradients (3 atoms, 34,300 k-points, spin-polarised, 800 eV cutoff): 62 s on 16 vCPUs (AMD EPYC).", "r²SCAN single point with electric field gradients (3 atoms, 13,520 k-points, spin-polarised, 800 eV cutoff): 1.9 min on 4 vCPUs (AMD EPYC).", "Together these used 24 vCPU-minutes."]}}